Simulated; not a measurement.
{"formula": "Ca2Au2Zn", "space_group": "Immm", "property": "Bader charges", "method": {"name": "r²SCAN, with Bader's analysis of the density", "program": "our DFT code", "known_error": "In our tests on over 100 crystals, our DFT code's and VASP's mean charges of an element differed by 0.01 e in the median, and by about 0.3 e at most, in perchlorates, where our DFT code's match a calculation with all the electrons."}, "notes": ["A Bader charge is not an oxidation state: in a salt it's usually smaller, and in an alloy it also counts how the atoms share the space.", "Our own script averages the atoms' charges, and gives any maximum of the density on a bond between two like atoms of a non-metal or metalloid to those atoms.", "Electrons between the atoms, as in an electride, count as an atom's unless the density has a maximum there.", "The values leave out spin–orbit coupling."], "structure": {"cell": {"a": 4.161, "b": 6.292, "c": 8.752}, "sites": [["Ca", "4i", 0, 0, 0.2969], ["Au", "4g", 0, 0.2675, 0], ["Zn", "2b", 0, 0.5, 0.5]], "relaxed_in": "r²SCAN", "starting_structure": "a calculated one from the Alexandria database"}, "values": {"mean_charges_e": {"Ca": 1.39, "Au": -1.35, "Zn": -0.09}, "mean_basin_volumes_Å3": {"Ca": 14.5, "Au": 32.1, "Zn": 21.2}}, "ground_state": {"method": "r²SCAN", "program": "our DFT code", "energy_above_hull_meV_per_atom": 47, "magnetic_order": "none"}, "run_times": {"this_property": ["Our DFT code, r²SCAN single point with Bader charges (5 atoms, 768 k-points): 32 s on 4 vCPUs (Intel Xeon)."]}}